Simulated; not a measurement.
{"formula": "Ca3LuTi4O12", "space_group": "Pm", "property": "band gap", "method": {"name": "HSE06, without phonons or spin–orbit coupling", "program": "dft", "known_error": "In our tests HSE06 and r²SCAN disagreed on which magnets are half-metals, as on Co₂MnSi and Co₂FeSi, and we have no test of one spin's gap against measurement."}, "notes": ["HSE06 exaggerates a metal's splitting of the spins, and can make a half-metal of one that really has no such gap, or no moments.", "The calculation keeps the crystal's symmetry, so it could miss a gap that needs orbitals or charges to order, or atoms to pair.", "The remaining notes are on the crystal's structure and ground state.", "r²SCAN+U can choose the wrong magnetic order, or give one to a crystal that really has none."], "caution": "Some of these results are doubtful; see the notes after them.", "values": {"band_gap_eV": 0.0, "gap_of_one_spin_eV": 4.59, "sizes_of_the_largest_moments_within_atomic_spheres_μB": {"Ti": 0.19}}, "structure": {"cell": {"a": 5.33, "b": 7.625, "c": 5.49, "beta": 90.19}, "sites": [["Ca", "1a", 0, 0, 0], ["Ca", "1a", 0.4786, 0, 0.4939], ["Ca", "1b", 0.5024, 0.5, 0.5969], ["Lu", "1b", 0.9762, 0.5, 0.111], ["Ti", "2c", 0.4876, 0.2492, 0.0446], ["Ti", "2c", 0.9939, 0.2491, 0.5496], ["O", "1a", 0.5707, 0, 0.0675], ["O", "1a", 0.9057, 0, 0.5718], ["O", "1b", 0.0772, 0.5, 0.5119], ["O", "1b", 0.3822, 0.5, 0.0208], ["O", "2c", 0.1929, 0.2107, 0.2499], ["O", "2c", 0.2923, 0.2069, 0.7481], ["O", "2c", 0.7024, 0.3017, 0.3321], ["O", "2c", 0.7967, 0.3051, 0.8488]], "relaxed_in": "r²SCAN+U (U = 1.4 eV on Ti)", "starting_structure": "a guess, made by putting other elements into another crystal's structure, and relaxing or resizing it with learned potentials"}, "ground_state": {"method": "r²SCAN+U", "program": "dft", "energy_above_hull_meV_per_atom": 2, "band_gap_eV": 0.0, "magnetic_order": "ferromagnetic"}, "notes_on_the_results": {"notes": ["Those differ slightly, which adds to the error of any difference between the runs, and can by itself fail a check.", "It is a half-metal in HSE06: the minority spin has a gap of 4.59 eV, with the Fermi level about 4.4 eV above the gap's lower edge.", "In r²SCAN+U it is a half-metal too.", "The remaining notes are on the crystal's structure and ground state.", "The ground state's Fermi level lies about 0.6 eV above a gap of about 2.9 eV, with 1 electron between them for every 20 atoms.", "The crystal comes out as a metal with its U, which suits insulators: a U favours moments, and an order of charges or orbitals that would open a gap can be missed."]}, "run_times": {"this_property": ["HSE06 single point with band energies, 2 runs (20 atoms, 64 k-points, bands at 4 k-points, spin-polarised): 3.2 to 3.9 min each on 16 vCPUs (Intel Xeon).", "PBEsol+U single point (20 atoms, 12 k-points, spin-polarised): 2.1 min on 4 vCPUs (Intel Xeon).", "PBEsol+U search for the lowest filling of the orbitals (20 atoms, 12 k-points, spin-polarised, light settings): 5.6 min on 4 vCPUs (Intel Xeon).", "PBEsol+U single point (20 atoms, 12 k-points, spin-polarised): 16 s on 4 vCPUs (Intel Xeon).", "Together these used 2.4 vCPU-hours."]}}